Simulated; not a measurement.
{"formula": "GdPtSbO6", "space_group": "P312", "property": "band gap and magnetic moments under pressure", "method": {"name": "r²SCAN, from cells of slightly less and more volume with the shape and atoms relaxed, at 0 K", "program": "dft", "known_error": "In our tests of r²SCAN on nine mostly stiff crystals without moments, the gap's dE/d ln V was on average 1.0 eV from the measured one and its dE/dP 7 meV per GPa, though a soft crystal's error per GPa can be many times that, and those tests say nothing of a magnet's slopes."}, "notes": ["The slopes leave out spin–orbit coupling, which can change them.", "The remaining notes are on the crystal's structure and ground state.", "The gap in r²SCAN is typically 20 to 30% too narrow, by our tests.", "r²SCAN can choose the wrong magnetic order, or give one to a crystal that really has none."], "caution": "The crystal's structure or ground state is in some doubt; see the notes after the results.", "structure": {"cell": {"a": 5.243, "c": 4.937}, "sites": [["Gd", "1a", 0, 0, 0], ["Pt", "1d", "1/3", "2/3", 0.5], ["Sb", "1f", "2/3", "1/3", 0.5], ["O", "6l", 0.3595, 0.0027, 0.2804]], "relaxed_in": "r²SCAN", "starting_structure": "a guess, made by putting other elements into another crystal's structure, and relaxing or resizing it with learned potentials"}, "values": {"gap_slope_with_pressure_meV_per_GPa": 10.8, "gap_slope_with_log_volume_eV": -1.67, "least_direct_gap_slope_with_log_volume_eV": -2.15, "log_moment_slope_with_log_volume": 0.02, "hydrostatic_bulk_modulus_GPa": 155}, "ground_state": {"method": "r²SCAN", "program": "dft", "energy_above_hull_meV_per_atom": 0, "band_gap_eV": 2.71, "band_gap_with_spin_orbit_eV": 2.7, "magnetic_order": "ferromagnetic", "kind_of_order_is_decided_in_this_method": false}, "notes_on_the_results": {"notes": ["With 2% less and more volume (steps of 0.02 in ln V), and the shape and atoms relaxed, in the same magnetic order, the pressure changes by +3.21 and −2.97 GPa, which is a bulk modulus of 155 GPa. Each 1% of volume changes a by 0.19% and c by 0.62%.", "The r²SCAN gap changes by +32 meV when squeezed and by −35 meV when stretched, so dE/d ln V is −1.67 eV and dE/dP is 10.8 meV per GPa.", "The least direct gap changes by +42 meV when squeezed and by −44 meV when stretched, so its dE/d ln V is −2.15 eV and its dE/dP is 13.9 meV per GPa.", "The integral of the spin density's size, which is 0.78 μB per atom, changes by −0.04% when squeezed and by +0.04% when stretched, so d ln m/d ln V is 0.02. The net moment doesn't change.", "The remaining notes are on the crystal's structure and ground state.", "The magnetic order is undecided, since the lowest states are too close to rank with confidence.", "The gap depends on the order: in r²SCAN and on the same k-points, another state, with opposed spins and no net moment, has a gap that is 0.06 eV wider."]}, "run_times": {"this_property": ["r²SCAN relaxation in a fixed cell, 5 runs (9 atoms, 392 k-points, spin-polarised): from 13 s (1 step) to 71 s (4 steps) on 16 vCPUs (Intel Xeon), summing to 2.5 min.", "r²SCAN single point with band energies, 3 runs (9 atoms, 392 k-points, spin-polarised): from 37 s (bands at 40 k-points) to 39 s (bands at 44 k-points) on 4 vCPUs (Intel Xeon), summing to 1.9 min.", "Together these used 48 vCPU-minutes."]}}